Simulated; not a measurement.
{"material": "amorphous Si₅₉Y₃₀Sr₁₁ oxide", "family": "silicate glasses and oxynitrides", "design": {"base": "Si", "second": "Y", "second_percent": 30, "third": "Sr", "third_percent": 11, "fourth": null, "fourth_percent": 0, "nitrogen": 0}, "nominal_atomic_percent": {"O": 63.5, "Si": 21.53, "Sr": 4.01, "Y": 10.95}, "method": "The learned potential PET-MAD-S 1.6 cooled 6 melts of about 100 atoms (starting temperature 3900 to 4300 K) at 86 to 96 K/ps, with its pressure corrected to DFT's, to 45% of their starting temperature, and then to 300 K in a few ps. r²SCAN+rVV10 then relaxed each glass's atoms and volume at 0 K. Springs kept the hot anions from pairing. So fast a quench leaves more disorder than a real glass has, and the composition may really crystallise or unmix. VASP then calculated the cells in r²SCAN+rVV10 at one k-point, without spin. A cell counts as relaxed if no force is over 0.15 eV/Å. A learned potential proposes how the ions follow a strain or a field, and directions in which it slides are pinned. That can leave one cell's modulus a fifth too high. The moduli are Voigt's averages, an upper bound. Neighbours are counted within 1.32 times the cation's usual distance to its three nearest anions, and their means are over the cations. The mean bond length averages each kind of bond's median. The formation energy is from the elements' crystals and molecules, whose runs had their own cutoff and k-meshes, with no correction. The electrons' responses are plain r²SCAN's. The spectrum is of independent electrons on a finer mesh, with the empty bands raised by HSE06's shift. Tauc's line is fitted where α is 30,000 to 200,000 per cm, and no gap is given where it ends well below the cells' lowest transitions. The index is at 633 nm, from ε∞ in a finite field, with that spectrum's dispersion.", "check_against_measurements": {"summary": "Against measurements on dense films and bulk glasses of oxides and oxynitrides, this method's mean error, and its root-mean-square error in a change, were: density 1% low and 5% (45 cases); Young's modulus 18% low and 21% (29 cases); index 1% high and 3% (34 cases); dielectric constant κ 3% low and 37% (76 cases); Tauc gap 13% low and 23% (31 cases, and 1 with no value). Over amorphous materials of all sorts, they were 1% high and 2% for 50 bond lengths, and 1% high and 13% for 53 coordination numbers. No formation energy or thermal conductivity was compared.", "properties": {"density": {"bar": "met", "least_change_taken_as_resolved": "12%"}, "Young's modulus": {"bar": "missed, with an error in a change of 21% (23% among films), against a bar of 11% and 64% for predicting no change", "least_change_taken_as_resolved": "26%"}, "refractive index": {"bar": "missed, with an error in a change of 4.1% among films, against a bar of 3.5% and 19% for predicting no change", "least_change_taken_as_resolved": "7%"}, "dielectric constant κ": {"bar": "missed, with an error in a change of 37% (45% among films), against a bar of 15% and 90% for predicting no change", "least_change_taken_as_resolved": "45%"}, "Tauc gap": {"bar": "missed, with an error in a change of 23%, against a bar of 9% and 39% for predicting no change", "least_change_taken_as_resolved": "26%"}, "mean bond length": {"bar": "missed, with an error in a change of 2.7% among films, against a bar of 2% and 22% for predicting no change", "least_change_taken_as_resolved": "4%"}, "mean coordination number": {"bar": "missed, with an error in a change of 13% (15% among films), against a bar of 10% and 69% for predicting no change", "least_change_taken_as_resolved": "17%"}}}, "density_g_per_cm3": {"mean": 3.524, "standard_error": 0.039, "cells": 6}, "youngs_modulus_gpa": {"mean": 79.706, "standard_error": 2.933, "cells": 6}, "refractive_index": {"mean": 1.671, "standard_error": 0.011, "cells": 4}, "static_dielectric_constant": {"mean": 9.315, "standard_error": 0.349, "cells": 4}, "tauc_gap_ev": {"mean": 6.389, "standard_error": 0.084, "cells": 4}, "mean_coordination": {"mean": 5.082, "standard_error": 0.02, "cells": 6}, "mean_bond_length_angstrom": {"mean": 2.043, "standard_error": 0.005, "cells": 6}, "formation_energy_ev_per_atom": {"mean": -3.297, "standard_error": 0.008, "cells": 6}, "reuss_lower_bound_on_youngs_modulus_gpa": 67.624, "neighbours": {"O": {"Si": {"number": 1.354, "median_distance_angstrom": 1.628}, "Sr": {"number": 0.467, "median_distance_angstrom": 2.629}, "Y": {"number": 1.1, "median_distance_angstrom": 2.304}}, "Si": {"O": {"number": 4.0, "median_distance_angstrom": 1.628}}, "Sr": {"O": {"number": 7.417, "median_distance_angstrom": 2.629}}, "Y": {"O": {"number": 6.348, "median_distance_angstrom": 2.304}}}, "spectrum": {"note": "Near and below the gap it includes the defect states that so fast a quench leaves.", "photon_energy_ev": [5.4, 5.9, 6.4, 6.9, 7.4, 7.9, 8.4, 8.9, 9.4], "epsilon_2": [0.0, 0.002, 0.027, 0.137, 0.433, 0.914, 1.512, 2.038, 2.391]}, "notes_on_the_results": {"remarks": ["HSE06's highest filled and lowest empty levels at Γ, which may be a defect's, lie 5.72, 5.69, 6.04, 5.75 eV apart in the cells. It puts the six levels on each side of the gap 1.18 eV further apart, on average, than r²SCAN does.", "Tauc's line is fitted to the cells' mean r²SCAN spectrum of independent electrons, raised by that much, where α is 30,000 to 200,000 cm⁻¹. α first reaches 10,000 cm⁻¹ at 6.65 eV and 100,000 cm⁻¹ at 7.55 eV.", "The cells' own indices are 1.659, 1.689, 1.646, 1.691, and those cells' mean density is 3.505 g/cm³."]}, "run_times": ["melt and quench on the learned potential PET-MAD-S 1.6 (with VASP's single points, to correct its pressure), 6 runs (96 to 104 atoms): 5,814 to 6,906 s each on 4 vCPUs (AMD EPYC).", "r²SCAN+rVV10 relaxation in VASP, 6 runs (96 to 104 atoms): 322 to 1,867 s each on 16 vCPUs (AMD EPYC, Intel Xeon).", "r²SCAN response to a field in VASP, 4 runs (96 to 104 atoms): 1,072 to 1,820 s each on 16 vCPUs (AMD EPYC, Intel Xeon).", "r²SCAN+rVV10 force constants in VASP, 4 runs (96 to 104 atoms): 803 to 1,236 s each on 16 vCPUs (AMD EPYC).", "r²SCAN+rVV10 elastic constants in VASP, 6 runs (96 to 104 atoms): 657 to 1,589 s each on 16 vCPUs (AMD EPYC, Intel Xeon).", "HSE06 levels in VASP, 4 runs (96 to 104 atoms): 234 to 418 s each on 16 vCPUs (AMD EPYC).", "r²SCAN optical spectrum in VASP, 4 runs (96 to 104 atoms): 538 to 1,116 s each on 16 vCPUs (AMD EPYC, Intel Xeon)."]}